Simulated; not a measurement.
{"formula": "Gd2SiO4Te", "space_group": "Pbcm", "property": "refractive index and optical absorption", "method": {"name": "r²SCAN by independent particles, moved to HSE06's gap, without excitons, local fields, phonons or spin–orbit coupling", "program": "dft", "known_error": "We have no test on magnets, and in our tests on 54 other crystals with direct gaps over 1.2 eV, it missed the refractive index measured below the gap by 3% on average."}, "notes": ["In a magnet one shift for all transitions is crude, and those within an ion's own shell, which colour many such crystals, are missing. If p, d or f levels of Te form a band edge, spin–orbit coupling mixes them, which can brighten a weak or forbidden transition, though not one that parity forbids. r²SCAN misplaces the f levels of Gd, so the transitions from or to them are unreliable.", "The onsets share the error of HSE06's gap. In our tests on 150 semiconductors to which it gave 1 to 4 eV, HSE06 missed the measured gap by 0.3 eV on average, and was up to about 1 eV too narrow in ionic ones.", "The remaining notes are on the crystal's structure and ground state.", "The gap in r²SCAN is typically 20 to 30% too narrow, by our tests.", "With spin–orbit coupling a gap in r²SCAN is usually too narrow, so it needn't be nearer the real one than the gap without.", "r²SCAN can choose the wrong magnetic order, or give one to a crystal that really has none."], "caution": "Some of these results are doubtful; see the notes after them.", "values": {"refractive_index_at_long_wavelengths": 2.31, "electronic_permittivity": 5.32, "refractive_index_at_589_nm": 2.42, "refractive_index_at_589_nm_by_polarisation": {"along a": 2.44, "along b": 2.45, "along c": 2.37}, "birefringence_at_long_wavelengths": 0.058, "birefringence_at_589_nm": 0.081, "abbe_number": 12, "onset_of_direct_absorption_at_1_per_μm_eV": 2.83, "onset_above_band_gap_eV": 0.01, "onset_of_direct_absorption_at_10_per_μm_eV": 3.89, "direct_absorption_at_589_nm_per_μm": 0, "efficiency_of_an_ideal_solar_cell_0.5_μm_thick_by_direct_absorption_percent": 6.5}, "structure": {"cell": {"a": 6.189, "b": 7.077, "c": 11.11}, "sites": [["Gd", "4c", 0.1109, 0.25, 0], ["Gd", "4d", 0.3889, 0.5345, 0.25], ["Si", "4c", 0.6127, 0.25, 0], ["O", "8e", 0.2296, 0.5736, 0.034], ["O", "8e", 0.4483, 0.2342, 0.6164], ["Te", "4d", 0.0943, 0.911, 0.25]], "relaxed_in": "r²SCAN", "starting_structure": "a measured one from the Crystallography Open Database"}, "ground_state": {"method": "r²SCAN", "program": "dft", "energy_above_hull_meV_per_atom": 0, "magnetic_order": "antiferromagnetic"}, "notes_on_the_results": {"notes": ["Every transition is moved up by 1.09 eV, which makes the least direct gap 2.82 eV, as in HSE06. That is also its band gap.", "The transition across r²SCAN's least direct gap, at Γ, is weak: its Kane energy 2|p|²/m is 0.23 eV, as a mean over polarisations (0.24 along a, 0.35 along b and 0.09 along c). Several states lie at each end, and the Kane energy is summed over those at one end. The first transition at that point whose mean Kane energy is 1 eV or more lies 1.67 eV higher.", "The polarisations' onsets lie close together: their spread, from where one reaches 1 per μm to where all do, is 0.05 eV.", "Up to 10 eV, the mean ε₂, smoothed by 0.1 eV, has peaks of 1.2 at 3.0 eV and 7.7 at 6.5 eV.", "Sunlight (AM1.5G) offers 2.9 mA/cm² above the band gap of 2.82 eV, of which a film 500 nm thick on a mirror, with no reflection at its front, absorbs 2.8. With only the radiative loss of a perfect absorber with that gap, a film's efficiency would be 6.5%.", "Spin–orbit coupling, which is left out, narrows the band gap by an estimated 0.24 eV, and may move the onsets by as much. The Abbe number would be lower, with the edge so near to blue light.", "The remaining notes are on the crystal's structure and ground state.", "The ground state's band edges weren't searched for again with spin–orbit coupling, so its gap with that may be too wide."]}, "run_times": {"this_property": ["HSE06 single point with band energies (32 atoms, 18 k-points, bands at 7 k-points, spin-polarised): 85 s on 32 vCPUs (AMD EPYC).", "r²SCAN single point with independent-particle optics (32 atoms, 90 k-points, 45-point k-mesh for the optics, 357 bands, k·p interpolation between the k-points, spin-polarised): 3.3 min on 16 vCPUs (AMD EPYC).", "r²SCAN single point with independent-particle optics (32 atoms, 90 k-points, 1 k-point for the optics, 143 empty bands, spin-polarised): 3.2 min on 16 vCPUs (AMD EPYC).", "Together these used 2.5 vCPU-hours."]}}